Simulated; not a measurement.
{"formula": "Ce5AcN6", "space_group": "C2/m", "property": "electric field gradients and quadrupole couplings", "method": {"name": "r²SCAN", "program": "dft", "known_error": "In our tests on 74 crystals, none a known magnet or with a U, 83 quadrupole couplings lay typically 10% from the measured ones, but small ones can be far off, and in four salts with nearly degenerate d orbitals Fe's Mössbauer splittings were mostly 1.6 to 3 times too large."}, "notes": ["The gradients are for atoms at rest. Vzz is the tensor's principal value of largest size. A coupling is the size of eQVzz/h, for the isotope's tabulated quadrupole moment Q (Stone, IAEA, INDC(NDS)-0833, 2021). A site's number counts its element's sites in the structure's order.", "Spin–orbit coupling is left out, which can move the gradients at and beside Ce. In our tests it moved some heavy elements' by next to nothing, and Bi's in Bi₂Se₃ by over half.", "We haven't compared a gradient at Ac with measurement, so the known error doesn't cover it.", "The gradients are those of the magnetic state, whose order, uneven filling of the orbitals or slight distortion can give a site a gradient or an asymmetry that the structure's symmetry forbids. Where it makes a site's atoms differ, the largest is given. An NQR line leaves out the hyperfine field of that order, which would split it.", "The remaining notes are on the crystal's structure and ground state.", "r²SCAN leaves the 4f electron of trivalent Ce at the Fermi level, which can make an insulator a metal. A partly filled 4f shell has several states in r²SCAN, and a calculation can end in one that is up to 0.1 eV per atom above the lowest.", "r²SCAN can give a metal moments that are too large, or that the real one lacks, and can choose the wrong order."], "caution": "Some of these results are doubtful; see the notes after them.", "structure": {"cell": {"a": 6.317, "b": 10.933, "c": 6.308, "beta": 109.48}, "sites": [["Ce", "2a", 0, 0, 0], ["Ce", "4g", 0, 0.3316, 0], ["Ce", "4h", 0, 0.1663, 0.5], ["Ac", "2d", 0, 0.5, 0.5], ["N", "4i", 0.2321, 0, 0.757], ["N", "8j", 0.2369, 0.1758, 0.2392]], "relaxed_in": "r²SCAN", "starting_structure": "a calculated one from the Alexandria database"}, "values": {"sites": {"Ce1": {"Vzz_1e21_V_per_m2": null}, "Ce2": {"Vzz_1e21_V_per_m2": null}, "Ce3": {"Vzz_1e21_V_per_m2": null}, "Ac": {"Vzz_1e21_V_per_m2": 3.47, "asymmetry": 0.79}, "N1": {"Vzz_1e21_V_per_m2": -0.78, "asymmetry": 0.62, "Vzz_axis": "along its bonds to Ac and Ce", "isotope": "14N", "quadrupole_coupling_size_MHz": 0.387, "highest_NQR_line_MHz": 0.35}, "N2": {"Vzz_1e21_V_per_m2": -0.85, "asymmetry": 0.32, "Vzz_axis": "along its bonds to Ac and Ce", "isotope": "14N", "quadrupole_coupling_size_MHz": 0.421, "highest_NQR_line_MHz": 0.35}}}, "ground_state": {"method": "r²SCAN", "program": "dft", "energy_above_hull_meV_per_atom": 23, "magnetic_order": "ferromagnetic", "kind_of_order_is_decided_in_this_method": false}, "notes_on_the_results": {"notes": ["In 10²¹ V/m², Vzz comes out as −11.9 (asymmetry 0.80) at Ce1, +6.35 (asymmetry 0.34) at Ce2 and −4.19 (asymmetry 0.23) at Ce3. That isn't given as a value, since the f shell may be partly filled, and this calculation can't be relied on for which of its orbitals are filled.", "By Löwdin's projections, N1's p orbital along the axis of Vzz holds 1.37 electrons, and the two across it 1.35 each on average; N2's p orbital along the axis of Vzz holds 1.38 electrons, and the two across it 1.35 each on average. These counts move charge from anions to cations, so they compare only between sites with like neighbours, and to about 0.03 electron. In our tests an imbalance of under 0.2 electron followed the gradient poorly.", "At Ac, a coarser mesh of k-points may change the gradient by up to a quarter, or by 0.04 × 10²¹ V/m² where it is small.", "The remaining notes are on the crystal's structure and ground state.", "The magnetic order is undecided, since the lowest states are too close to rank with confidence."]}, "run_times": {"this_property": ["r²SCAN single point with electric field gradients, 2 runs (12 atoms, spin-polarised): 2.6 min (8×8×8 k-mesh) and 6.5 min (10×10×10 k-mesh) on 16 vCPUs (Intel Xeon).", "r²SCAN single point (12 atoms, 8×8×8 k-mesh, spin-polarised): 2.0 min on 16 vCPUs (Intel Xeon).", "Together these used 3.0 vCPU-hours."]}}